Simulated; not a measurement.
{"formula": "BaTeF6", "space_group": "C2/m", "property": "refractive index and optical absorption", "method": {"name": "r²SCAN by independent particles, moved to HSE06's gap, without excitons, local fields, phonons or spin–orbit coupling", "program": "dft", "known_error": "In our tests on 54 crystals with direct gaps over 1.2 eV, it missed the refractive index measured below the gap by 3% on average, while Abbe numbers were about a quarter too high, and absorption near the edge was often only half the measured."}, "notes": ["The onsets rest on HSE06's gap, which is too narrow in such halides, and leave out excitons, which lower a real edge and so take back part of that error. In our tests on five, that gap lay from 1.5 eV under the measured edge of absorption to 0.3 above it.", "Coordinates of k are in the reciprocal axes of the conventional cell.", "The remaining notes are on the crystal's structure and ground state.", "The gap of a halide in r²SCAN is typically 25 to 35% too narrow, by our tests.", "With spin–orbit coupling a gap in r²SCAN is usually too narrow, so it needn't be nearer the real one than the gap without."], "caution": "Some of these results are doubtful; see the notes after them.", "values": {"refractive_index_at_long_wavelengths": 1.48, "electronic_permittivity": 2.18, "refractive_index_at_589_nm": 1.5, "birefringence_at_long_wavelengths": 0.0, "birefringence_at_589_nm": 0.0, "abbe_number": 29, "onset_of_direct_absorption_at_1_per_μm_eV": 5.65, "onset_above_band_gap_eV": 0.0, "onset_of_direct_absorption_at_10_per_μm_eV": 5.74, "direct_absorption_at_589_nm_per_μm": 0, "efficiency_of_an_ideal_solar_cell_0.5_μm_thick_by_direct_absorption_percent": 0.0}, "structure": {"cell": {"a": 11.41, "b": 6.616, "c": 6.585, "beta": 125.24}, "sites": [["Ba", "2a", 0, 0, 0], ["Te", "2d", 0, 0.5, 0.5], ["F", "4i", 0.2779, 0, 0.2476], ["F", "8j", 0.0151, 0.2776, 0.293]], "relaxed_in": "r²SCAN", "starting_structure": "a calculated one from the Alexandria database"}, "ground_state": {"method": "r²SCAN", "program": "dft", "energy_above_hull_meV_per_atom": 149, "magnetic_order": "none"}, "notes_on_the_results": {"notes": ["Every transition is moved up by 0.83 eV, which makes the least direct gap 5.65 eV, as in HSE06. That is also its band gap.", "The transition across r²SCAN's least direct gap, at the zone-boundary point k = (1, 0, −0.5), is allowed: its Kane energy 2|p|²/m is 1.76 eV, as a mean over polarisations.", "Up to 13 eV, the mean ε₂, smoothed by 0.1 eV, has 5 peaks, of which the lowest in energy and the most prominent are 5.7 at 6.0 eV, 1.9 at 9.0 eV, 4.0 at 9.8 eV and 1.0 at 11.2 eV.", "Spin–orbit coupling, which is left out, narrows the least direct gap by 0.42 eV, and may move the onsets by as much.", "The remaining notes are on the crystal's structure and ground state.", "Started from a learned potential's guess instead, DFT relaxes the crystal into another form, with space group R-3m and 16.03 Å³ per atom, which is 43 meV per atom lower.", "The crystal lies 149 meV per atom above another structure of this formula, one built by analogy with a form of PbTeF₆, in space group P2_1/c.", "Another structure of this formula, a measured one (COD 1521201) in space group Fdd2, lies 147 meV per atom below the crystal."]}, "run_times": {"this_property": ["HSE06 single point with band energies (8 atoms, 3×3×3 k-mesh, bands at 7 k-points): 9 s on 16 vCPUs (AMD EPYC).", "r²SCAN single point with independent-particle optics (8 atoms, 72 k-points, 36-point k-mesh for the optics, 77 bands, k·p interpolation between the k-points): 22 s on 4 vCPUs (AMD EPYC).", "r²SCAN single point with independent-particle optics (8 atoms, 72 k-points, 1 k-point for the optics, 27 empty bands): 9 s on 4 vCPUs (AMD EPYC).", "Together these used 4.5 vCPU-minutes."]}}